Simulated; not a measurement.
{"material": "amorphous SiO₂/largely crystalline HfO₂ with an oxide layer of 50% Mo and 50% Pm", "family": "dipole layers between amorphous silica and largely crystalline hafnia", "design": {"dopant": "Mo", "codopant": "Pm", "share": 50}, "added_cations_1e14_per_cm2": {"Mo": 3.63, "Pm": 3.63}, "method": "Learned potentials made this structure. NEP89 quenched the two films, and PET-MAD relaxed them, and then, with every mass set to 25 u, melted the middle of the stack at 5000 K, held it at 3200 K for 4.5 ps, cooled it to 1400 K in 9 ps and then to 100 K, and relaxed it. r²SCAN in our DFT code at 500 eV (PAW, Γ point, dipole correction) then relaxed it for up to 12 steps, towards 0.12 eV/Å. Atoms tagged 0 stayed where the potentials put them, and those tagged 2 moved as one body. The undoped stacks' and crystalline oxides' values were calculated beforehand in our DFT code, with the same PAW files. A threshold shift is the vacuum step of a blank, which is the same stack with a layer of HfO₂, less this stack's. The learned potential is poor for open 4f shells, so it melted La in place of Pm, and only the DFT relaxation tells the two apart. There Pm is trivalent, with its 4f electrons held in the core, so their levels are left out of the gap.", "check_against_measurements": "This method missed its check: for six elements, differences between mean shifts were 0.32 V off, where 0.25 was allowed and predicting no change gives 0.44. That supports a large change's direction, and not its size. The other quantities are unchecked. No measured shift was compared for Mo. No measured shift was compared for Pm.", "limits": "There is no silicon channel, gate metal or fixed charge, and the layer was put at the interface by hand. The potentials have no explicit long-range electrostatics. PET-MAD's energies favour large dipoles more than r²SCAN's do, so it probably exaggerates differences between layers. The slab's free faces can set its gap. The melt's height is fixed by an assumed volume for each oxide, which the added thickness mostly repeats.", "note": "This is one small glass. Its step scatters from glass to glass by 0.6 to 1.2 V, depending on the layer, so only the mean of many is a prediction. A state's shares are as our DFT code divides it among the atoms, and another division would give other shares.", "caution": "Some of these results are doubtful; see the notes after them.", "zero_of_the_shifts": "The blank only adds HfO₂ to HfO₂, which should shift nothing, yet its vacuum step lies 0.26 ± 0.05 V from that of the stack with no layer, for an unknown cause. So the zero of these shifts is unsure by about that much, and those from the blank were mostly more negative than the measured ones.", "threshold_shift_of_all_cells_V": {"mean": -0.366, "standard_error": 0.074, "cells": 124, "mean_from_the_stack_with_no_layer": -0.095}, "r2SCAN": {"vacuum_step_hafnia_less_silica_eV": -0.916, "slab_gap_eV": 2.056, "highest_filled_state_shares": {"O": 0.96, "Si": 0.0, "Hf": 0.04, "Mo": 0.0, "Pm": 0.0}, "lowest_empty_state_shares": {"O": 0.39, "Si": 0.0, "Hf": 0.03, "Mo": 0.57, "Pm": 0.0}, "threshold_shift_V": -0.71, "largest_force_left_eV_per_angstrom": 0.306, "dopants": {"Mo": {"effective_coordination_number": 4.01, "oxygen_bond_angstrom": 1.793, "share_of_its_oxygens_on_Si": 0.06, "share_of_its_oxygens_on_Hf": 0.65}, "Pm": {"effective_coordination_number": 4.95, "oxygen_bond_angstrom": 2.333, "share_of_its_oxygens_on_Si": 0.45, "share_of_its_oxygens_on_Hf": 0.4}}, "Si_O_Si_bridges": 43, "oxygens_on_one_Si": 10, "O_O_bonds": 0}, "structure_from_the_learned_potentials": {"cell_angstrom": [10.5, 10.5, 30.0], "elements": "O Si O O O O O O O O O O O Si Si Si O O Si Si O O O O Si Si O Si Si O Si O Si O O O O Si O Si Si O O O Si O O O O O Si O O O O O O O Si O Si O Si O O Si Si Si Si O O O O Hf O O O Hf O O O Hf O O Hf O O Hf Hf O O Hf O O O O Hf O O O O Hf Hf O Hf O Hf Hf O Hf O O O Hf O O Hf O O Hf O O O Hf Hf O Hf O O O O Hf Hf O O Hf O O O O O Hf O O O O O O O O O O O O Mo O Pm Pm Mo O Mo O O O Mo O Pm O O Pm", "tags": "10011000111011110011001000001110011011000111110101101001111000011100110012112122211122112221111112212122222121121222112122112111221221122111222111111111111111111111111111", "positions_angstrom": [[7.609, 8.722, 12.302], [8.002, 7.991, 6.014], [7.133, 3.147, 7.384], [7.951, 6.522, 9.465], [1.001, 5.17, 10.232], [8.863, 3.274, 5.477], [6.727, 7.056, 5.627], [1.797, 2.548, 8.463], [1.165, 8.722, 10.765], [6.066, 3.578, 11.673], [4.609, 5.187, 12.949], [3.029, 1.208, 6.549], [9.88, 10.421, 11.746], [6.641, 9.951, 11.901], [9.702, 3.307, 13.833], [2.606, 8.231, 11.255], [7.755, 9.486, 5.352], [6.931, 1.698, 5.128], [4.884, 4.757, 11.441], [4.611, 0.913, 13.078], [6.109, 5.636, 7.76], [7.339, 0.576, 7.488], [7.233, 0.993, 11.977], [2.779, 5.827, 8.365], [5.842, 5.8, 6.172], [6.678, 1.872, 8.255], [9.803, 2.257, 7.932], [6.895, 0.259, 5.929], [4.891, 9.175, 9.48], [0.355, 4.364, 13.371], [10.058, 0.244, 13.313], [10.271, 7.116, 8.145], [10.006, 3.238, 6.614], [3.126, 0.428, 13.493], [4.718, 1.436, 11.486], [5.298, 10.439, 5.931], [5.789, 5.736, 10.506], [6.219, 2.029, 11.214], [10.113, 4.796, 7.06], [2.876, 5.554, 6.765], [8.895, 7.682, 8.803], [6.953, 2.175, 9.779], [8.866, 10.091, 14.229], [3.729, 9.156, 10.591], [10.468, 9.741, 10.422], [10.358, 2.663, 10.445], [8.03, 8.326, 7.598], [3.61, 4.337, 10.511], [1.516, 6.285, 6.18], [5.448, 9.986, 13.007], [2.396, 9.541, 13.932], [4.183, 9.732, 8.097], [6.146, 9.832, 10.318], [0.881, 2.665, 5.965], [4.234, 6.1, 6.042], [9.262, 8.818, 9.856], [2.656, 8.279, 12.892], [2.942, 6.726, 10.861], [2.528, 5.444, 9.934], [3.01, 3.944, 6.572], [10.464, 6.344, 6.721], [6.355, 4.455, 5.357], [4.367, 0.51, 7.135], [10.239, 1.813, 13.515], [0.476, 0.343, 9.354], [6.305, 6.407, 9.164], [2.219, 2.569, 6.884], [7.271, 3.165, 5.772], [0.388, 1.964, 9.125], [5.497, 7.773, 8.987], [9.401, 7.14, 5.715], [5.075, 1.674, 8.037], [5.907, 1.545, 18.736], [9.154, 10.125, 24.444], [6.147, 9.623, 19.844], [7.378, 6.417, 13.804], [5.653, 8.661, 23.051], [9.699, 2.469, 17.051], [2.154, 0.884, 22.864], [2.154, 3.41, 23.053], [7.404, 0.918, 24.82], [9.066, 9.91, 16.331], [8.909, 7.209, 18.904], [8.682, 4.342, 17.849], [7.403, 7.543, 23.341], [3.902, 6.169, 24.812], [8.403, 3.687, 12.928], [2.242, 3.183, 20.096], [2.154, 10.126, 24.446], [3.905, 8.977, 24.872], [9.152, 0.879, 22.862], [5.528, 0.88, 20.758], [7.398, 7.441, 21.196], [5.966, 7.255, 19.096], [8.749, 7.986, 15.511], [7.339, 9.136, 17.498], [7.225, 3.241, 18.696], [3.904, 0.919, 24.816], [2.154, 8.659, 23.054], [8.996, 2.125, 19.082], [5.654, 6.135, 22.859], [2.067, 6.289, 20.55], [3.904, 2.294, 23.345], [9.154, 3.404, 23.056], [5.654, 4.878, 24.441], [7.401, 3.729, 24.871], [3.902, 7.545, 23.343], [0.054, 5.322, 17.949], [7.403, 8.977, 24.868], [4.232, 8.523, 19.521], [3.478, 4.68, 20.961], [0.405, 3.726, 24.871], [8.667, 9.607, 19.896], [5.655, 10.128, 24.444], [9.155, 8.656, 23.053], [0.401, 6.167, 24.821], [9.322, 1.028, 20.724], [3.942, 7.414, 21.31], [9.157, 6.128, 22.86], [2.186, 0.281, 20.834], [2.148, 6.133, 22.862], [3.904, 3.728, 24.871], [0.782, 3.483, 17.619], [0.122, 8.511, 19.497], [0.403, 7.539, 23.346], [0.566, 7.466, 21.218], [5.09, 5.752, 20.622], [5.762, 0.238, 15.845], [0.404, 8.976, 24.872], [7.403, 6.17, 24.812], [7.37, 1.752, 21.144], [2.153, 4.877, 24.444], [7.402, 2.291, 23.346], [0.309, 10.112, 20.808], [1.062, 6.87, 18.769], [0.404, 2.291, 23.345], [5.654, 3.411, 23.05], [2.175, 1.364, 19.163], [4.493, 9.769, 17.869], [0.601, 2.119, 21.167], [5.656, 0.885, 22.864], [9.154, 4.876, 24.445], [0.402, 0.916, 24.816], [0.967, 4.695, 19.966], [7.964, 1.047, 16.999], [6.404, 4.407, 19.965], [3.67, 6.54, 19.183], [5.205, 2.116, 13.96], [3.801, 2.03, 21.144], [10.449, 9.264, 17.617], [9.156, 3.366, 15.355], [2.221, 9.137, 19.378], [3.474, 3.777, 18.498], [4.026, 9.989, 20.976], [7.528, 8.127, 19.604], [0.832, 9.899, 13.823], [9.565, 4.613, 11.031], [6.36, 4.049, 14.15], [4.102, 3.45, 16.887], [5.945, 3.593, 16.94], [8.451, 7.78, 13.755], [3.55, 1.86, 16.493], [9.944, 7.17, 13.105], [0.044, 0.873, 16.256], [6.154, 0.038, 17.452], [0.595, 5.892, 16.163], [2.102, 10.406, 17.144], [2.682, 9.001, 15.399], [3.543, 4.593, 15.679], [1.718, 5.931, 14.356]]}, "structure_after_r2SCAN": {"cell_angstrom": [10.5, 10.5, 30.0], "elements": "O Si O O O O O O O O O O O Si Si Si O O Si Si O O O O Si Si O Si Si O Si O Si O O O O Si O Si Si O O O Si O O O O O Si O O O O O O O Si O Si O Si O O Si Si Si Si O O O O Hf O O O Hf O O O Hf O O Hf O O Hf Hf O O Hf O O O O Hf O O O O Hf Hf O Hf O Hf Hf O Hf O O O Hf O O Hf O O Hf O O O Hf Hf O Hf O O O O Hf Hf O O Hf O O O O O Hf O O O O O O O O O O O O Mo O Pm Pm Mo O Mo O O O Mo O Pm O O Pm", "tags": "10011000111011110011001000001110011011000111110101101001111000011100110012112122211122112221111112212122222121121222112122112111221221122111222111111111111111111111111111", "positions_angstrom": [[7.6, 8.647, 12.166], [8.002, 7.991, 6.014], [7.133, 3.147, 7.384], [7.956, 6.516, 9.471], [0.987, 5.278, 10.261], [8.863, 3.274, 5.477], [6.727, 7.056, 5.627], [1.797, 2.548, 8.463], [1.166, 8.679, 10.622], [5.971, 3.501, 11.66], [4.734, 5.19, 12.963], [3.029, 1.208, 6.549], [10.013, 10.4, 11.78], [6.648, 9.917, 11.822], [9.513, 3.343, 13.715], [2.581, 8.241, 11.216], [7.755, 9.486, 5.352], [6.931, 1.698, 5.128], [4.878, 4.741, 11.447], [4.636, 0.819, 13.075], [6.109, 5.636, 7.76], [7.339, 0.576, 7.488], [7.262, 0.938, 11.922], [2.779, 5.827, 8.365], [5.842, 5.8, 6.172], [6.678, 1.872, 8.255], [9.803, 2.257, 7.932], [6.895, 0.259, 5.929], [4.868, 9.16, 9.475], [0.073, 4.525, 13.326], [10.049, 0.319, 13.334], [10.271, 7.116, 8.145], [10.006, 3.238, 6.614], [3.179, 0.289, 13.515], [4.733, 1.323, 11.473], [5.298, 10.439, 5.931], [5.821, 5.665, 10.494], [6.212, 1.975, 11.202], [10.113, 4.796, 7.06], [2.876, 5.554, 6.765], [8.895, 7.682, 8.803], [6.95, 2.165, 9.776], [8.778, 10.174, 14.123], [3.729, 9.186, 10.616], [10.479, 9.739, 10.398], [10.363, 2.717, 10.427], [8.03, 8.326, 7.598], [3.574, 4.354, 10.542], [1.516, 6.285, 6.18], [5.51, 9.908, 12.978], [2.319, 9.491, 13.966], [4.183, 9.732, 8.097], [6.151, 9.824, 10.251], [0.881, 2.665, 5.965], [4.234, 6.1, 6.042], [9.243, 8.84, 9.848], [2.462, 8.291, 12.847], [3.01, 6.762, 10.826], [2.522, 5.477, 9.944], [3.01, 3.944, 6.572], [10.464, 6.344, 6.721], [6.355, 4.455, 5.357], [4.367, 0.51, 7.135], [10.214, 1.903, 13.501], [0.462, 0.369, 9.354], [6.299, 6.387, 9.172], [2.219, 2.569, 6.884], [7.271, 3.165, 5.772], [0.386, 1.984, 9.127], [5.462, 7.738, 9.02], [9.401, 7.14, 5.715], [5.075, 1.674, 8.037], [5.273, 1.573, 18.494], [8.508, 10.187, 24.223], [5.525, 9.693, 19.597], [7.535, 6.198, 13.511], [5.007, 8.724, 22.83], [9.159, 2.549, 16.945], [1.507, 0.946, 22.643], [1.508, 3.472, 22.831], [6.758, 0.981, 24.599], [8.525, 10.052, 16.164], [8.329, 7.202, 18.697], [8.027, 4.39, 17.58], [6.756, 7.605, 23.119], [3.256, 6.231, 24.591], [8.29, 3.567, 12.681], [1.429, 3.265, 19.625], [1.508, 10.189, 24.224], [3.259, 9.039, 24.651], [8.506, 0.941, 22.64], [4.871, 0.944, 20.555], [6.848, 7.566, 20.989], [5.363, 7.315, 18.923], [8.015, 8.113, 15.38], [6.804, 9.232, 17.361], [6.56, 3.268, 18.39], [3.258, 0.981, 24.594], [1.508, 8.722, 22.832], [8.337, 2.213, 18.912], [5.008, 6.198, 22.638], [1.412, 6.352, 20.38], [3.257, 2.356, 23.124], [8.507, 3.467, 22.835], [5.008, 4.94, 24.22], [6.754, 3.791, 24.65], [3.256, 7.607, 23.121], [-0.682, 5.475, 17.928], [6.756, 9.039, 24.646], [3.607, 8.555, 19.331], [2.755, 4.673, 20.631], [-0.241, 3.788, 24.65], [8.061, 9.675, 19.686], [5.008, 10.19, 24.223], [8.509, 8.718, 22.832], [-0.245, 6.229, 24.6], [8.684, 1.094, 20.525], [3.301, 7.427, 21.087], [8.511, 6.191, 22.639], [1.59, 0.387, 20.588], [1.502, 6.195, 22.641], [3.258, 3.79, 24.649], [0.181, 3.563, 17.774], [-0.482, 8.607, 19.309], [-0.243, 7.602, 23.125], [-0.08, 7.567, 21.019], [4.382, 5.725, 20.345], [5.252, 0.223, 15.695], [-0.242, 9.038, 24.651], [6.757, 6.232, 24.591], [6.718, 1.79, 20.945], [1.507, 4.939, 24.223], [6.756, 2.354, 23.125], [-0.296, 10.21, 20.59], [0.47, 6.966, 18.612], [-0.242, 2.353, 23.124], [5.007, 3.473, 22.829], [1.511, 1.363, 18.842], [3.859, 9.798, 17.655], [-0.024, 2.201, 20.898], [5.01, 0.947, 22.642], [8.508, 4.938, 24.223], [-0.245, 0.979, 24.595], [0.2, 4.833, 19.886], [7.455, 1.191, 16.774], [5.716, 4.429, 19.65], [3.035, 6.587, 18.957], [5.211, 2.05, 13.918], [3.138, 2.05, 20.86], [9.887, 9.282, 17.382], [8.771, 3.414, 15.162], [1.615, 9.22, 19.137], [2.92, 3.754, 18.156], [3.402, 10.016, 20.778], [6.94, 8.179, 19.378], [0.819, 10.107, 14.033], [9.575, 4.619, 11.008], [6.367, 3.96, 14.027], [3.508, 3.392, 16.546], [5.36, 3.598, 16.593], [8.292, 7.745, 13.67], [2.91, 1.794, 16.218], [10.002, 7.426, 13.398], [-0.426, 0.982, 16.238], [5.517, 0.024, 17.329], [-0.082, 5.896, 16.15], [1.504, 10.36, 16.945], [2.449, 8.806, 15.402], [2.822, 4.548, 15.424], [1.224, 6.127, 14.494]]}, "notes_on_the_results": {"known_limit": "Where our DFT code holds a lanthanide's 4f shell in the core, it uses pslibrary's PAW files with an added f projector. That projector was set by agreement with VASP, so a repeat in VASP isn't wholly independent. "}, "run_times": ["melt and quench of 2 cells with the learned potential PET-MAD, 64 runs (170 atoms): 2,472 to 7,018 s each on 4 vCPUs (AMD EPYC, Intel Xeon).", "r²SCAN relaxation in our DFT code, 126 runs (170 atoms): 130 to 1,284 s each on 16 vCPUs (AMD EPYC, Intel Xeon).", "HSE06 single point in our DFT code, 4 runs (170 atoms): 498 to 1,972 s each on 16 vCPUs (AMD EPYC, Intel Xeon)."]}